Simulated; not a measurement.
{"formula": "Zn2(AsO4)(OH)", "space_group": "P-1", "property": "band gap", "method": {"name": "HSE06, without phonons or spin–orbit coupling, but for the values that name the coupling", "program": "dft"}, "notes": ["HSE06's band edges were sought on its k-mesh, at points where the ground state's bands lie at or near their edges, and where its own levels pointed to a narrower gap. So a place that symmetry doesn't fix is usually taken from those bands, and is only rough.", "Coordinates of k are in the reciprocal axes of the conventional cell."], "structure": {"cell": {"a": 5.623, "b": 5.815, "c": 6.728, "alpha": 76.57, "beta": 75.97, "gamma": 87.93}, "sites": [["Zn", "2i", 0.0217, 0.2339, 0.3127], ["Zn", "2i", 0.3929, 0.7499, 0.9996], ["H", "2i", 0.4261, 0.4046, 0.3121], ["As", "2i", 0.1687, 0.2539, 0.7748], ["O", "2i", 0.045, 0.7523, 0.996], ["O", "2i", 0.0553, 0.1115, 0.6242], ["O", "2i", 0.2384, 0.5349, 0.6414], ["O", "2i", 0.3526, 0.3906, 0.1983], ["O", "2i", 0.4231, 0.1171, 0.8332]], "relaxed_in": "r²SCAN", "starting_structure": "a measured one from the Crystallography Open Database"}, "values": {"band_gap_eV": 4.52, "gap_type": "indirect", "valence_top_at": "near k = (−0.28, 0.07, 0.39)", "conduction_bottom_at": "Γ", "least_direct_gap_eV": 4.59, "least_direct_gap_at": "Γ", "band_gap_with_spin_orbit_eV": 4.51}, "ground_state": {"method": "r²SCAN", "program": "dft", "energy_above_hull_meV_per_atom": 0, "band_gap_eV": 3.15, "magnetic_order": "none"}, "notes_on_the_results": {"notes": ["The gap with spin–orbit coupling is HSE06's, less the 0.01 eV that the coupling takes from the gap in r²SCAN on this structure."], "on_the_method": {"known_error": "In our tests on crystals other than halides to which it gave 4 to 6 eV, HSE06 missed 14 measured band gaps by 0.4 eV on average, nearly always too narrow, and 28 edges of absorption by as much, either way."}}, "run_times": {"this_property": ["HSE06 single point with band energies (18 atoms, 36 k-points, bands at 7 k-points): 22 s on 16 vCPUs (AMD EPYC).", "r²SCAN+SOC single point with band energies (18 atoms, 48 k-points, with a search for the band edges over many further k-points): 15 s on 16 vCPUs (AMD EPYC).", "Together these used 9.9 vCPU-minutes.", "Of these, the runs added for a study of the band edges with spin–orbit coupling (methods run: r²SCAN+SOC) used 4.0 vCPU-minutes.", "A calculation may also rest on runs that weren't added for it."]}}